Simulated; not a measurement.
{"formula": "Ra3PoSe2", "space_group": "P-3m1", "property": "effective masses", "method": {"name": "r²SCAN+rVV10 without spin–orbit coupling or phonons, as the bare bands' conductivity masses, averaged over each edge's carriers at 300 K", "program": "The DFT code and BoltzTraP2 26.3.1", "known_error": "Without spin–orbit coupling, masses in compounds of Tl, Pb, Bi, Po or At can be far off, and in our tests on two lead chalcogenides were about four times the measured ones or more."}, "notes": ["A carrier's mass is the harmonic mean over directions.", "The distance to the next band is the least at one k-point, among the states within 0.1 eV of the edge.", "Spin–orbit coupling on its heavy atoms can change the masses markedly.", "Spin–orbit coupling splits a degenerate valence top, and can make the holes' density-of-states mass lighter.", "The remaining notes are on the crystal's structure and ground state.", "Nearly all the compounds of Po and Ra from which the hull is built are copies of like elements' compounds, so a missing competing phase is likelier than usual.", "Without spin–orbit coupling, the gap in r²SCAN+rVV10 of a compound of Pb, Bi or Po can be far wider than the real one, as it is in PbTe and Bi₂Te₃.", "With spin–orbit coupling a gap in r²SCAN+rVV10 is usually too narrow, so it needn't be nearer the real one than the gap without."], "structure": {"cell": {"a": 4.929, "c": 12.126}, "sites": [["Ra", "1a", 0, 0, 0], ["Ra", "2d", "1/3", "2/3", 0.3157], ["Po", "1b", 0, 0, 0.5], ["Se", "2d", "1/3", "2/3", 0.842]], "relaxed_in": "r²SCAN+rVV10", "starting_structure": "a guess, made by putting other elements into another crystal's structure, with its cell estimated from like compounds, by learned potentials and a fit to DFT's volumes"}, "values": {"electron_mass_mₑ": 0.42, "electron_masses_by_direction_mₑ": {"in the ab plane": 0.42, "along c": 0.44}, "electron_density_of_states_mass_mₑ": 1.0, "effective_density_of_conduction_states_at_300_K_per_cm3": 2.6e+19, "conduction_bottom_at": "M", "distance_to_the_next_conduction_band_eV": 1.22, "hole_mass_mₑ": 1.4, "hole_masses_by_direction_mₑ": {"in the ab plane": 1.1, "along c": 4.2}, "hole_density_of_states_mass_mₑ": 2.3, "effective_density_of_valence_states_at_300_K_per_cm3": 8.9e+19, "valence_top_at": "Γ", "distance_to_the_next_valence_band_eV": 0.0}, "ground_state": {"method": "r²SCAN+rVV10", "program": "dft", "energy_above_hull_meV_per_atom": 17, "magnetic_order": "none"}, "notes_on_the_results": {"notes": ["Two bands meet at the valence top, to within 5 meV."]}, "run_times": {"this_property": ["r²SCAN+rVV10 single point with band energies (6 atoms, 50 k-points, bands at 31 k-points): 29 s on 4 vCPUs (Intel Xeon).", "r²SCAN+rVV10 single point with band energies, 5 runs (6 atoms, 50 k-points): from 16 s (bands at 177 k-points) to 27 s (bands at 320 k-points) on 16 vCPUs (Intel Xeon), summing to 1.7 min.", "BoltzTraP2, band interpolation and Boltzmann transport (6 atoms, 4 bands, 610 irreducible k-points): 15 s on 4 vCPUs (Intel Xeon).", "Together these used 30 vCPU-minutes."]}}